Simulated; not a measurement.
{"formula": "NaScSnCl6", "space_group": "P-31c", "property": "Bader charges", "method": {"name": "r²SCAN+rVV10, with Bader's analysis of the density", "program": "our DFT code", "known_error": "In our tests on over 100 crystals, our DFT code's and VASP's mean charges of an element differed by 0.01 e in the median, and by about 0.3 e at most, in perchlorates, where our DFT code's match a calculation with all the electrons."}, "notes": ["A Bader charge is not an oxidation state: in a salt it's usually smaller, and in an alloy it also counts how the atoms share the space.", "Our own script averages the atoms' charges, and gives any maximum of the density on a bond between two like atoms of a non-metal or metalloid to those atoms.", "The values leave out spin–orbit coupling.", "The remaining notes are on the crystal's structure and ground state.", "The gap of a halide in r²SCAN+rVV10 is typically 25 to 35% too narrow, by our tests."], "structure": {"cell": {"a": 6.73, "c": 11.902}, "sites": [["Na", "2c", "1/3", "2/3", 0.25], ["Sc", "2d", "2/3", "1/3", 0.25], ["Sn", "2b", 0, 0, 0], ["Cl", "12i", 0.0269, 0.3667, 0.6295]], "relaxed_in": "r²SCAN+rVV10", "starting_structure": "a calculated one from the Alexandria database"}, "values": {"mean_charges_e": {"Na": 0.88, "Sc": 2.02, "Sn": 1.41, "Cl": -0.72}, "mean_basin_volumes_Å3": {"Na": 8.8, "Sc": 9.7, "Sn": 22.4, "Cl": 31.9}}, "ground_state": {"method": "r²SCAN+rVV10", "program": "our DFT code", "energy_above_hull_meV_per_atom": 29, "magnetic_order": "none"}, "run_times": {"this_property": ["Our DFT code, r²SCAN+rVV10 single point with Bader charges (18 atoms, 144 k-points): 16 s on 16 vCPUs (Intel Xeon)."]}}